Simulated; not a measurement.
{"series": "Si(CH3)(OCH(CH2N(CH3)2)(CH3))* → dmap* + SiCH3* (dmap is 1-dimethylamino-2-propoxide, C5H12NO), on the clean faces of conductors", "what_changes": "the face", "about": "These values are gathered from the members' own records, and the series may have further members that aren't given here. A pair of members is compared in the methods that have both. The methods disagree on it if two put it in opposite orders, each by more than any stated margin, and it's otherwise too close to tell if one is within that margin. Signs are counted likewise. A percentage is null where the mean size is within the margin. Agreement between methods doesn't show that they're right.", "quantities": [{"quantity": "the reaction's energy, in eV", "methods_and_checks": ["Plane-wave PAW DFT. rev-vdW-DF2 made the structures and vibrations, from starts that learned potentials proposed, and r²SCAN+rVV10, optB88-vdW and RPBE are single points on those structures. optB88-vdW is close kin to rev-vdW-DF2, so their agreement shows little, and RPBE has no dispersion, so it binds large fragments too weakly. A star marks what is adsorbed. Each fragment is alone in its cell on a clean face, where a film that grows is crowded and rough. Energies are electronic, with no zero-point energy unless they say so. Against 9 binding energies of H, O and small molecules on Ru, Rh and Ir, derived from measurements, the mean absolute error was 0.33 eV (29% of the mean size) in rev-vdW-DF2, 0.49 (43%) in r²SCAN+rVV10, 0.33 (29%) in optB88-vdW and 0.29 (25%) in RPBE. In rev-vdW-DF2, all of them were too strong. RPBE's error is mostly that of NH₃ and two alkanes, which it binds too weakly or not at all. In rev-vdW-DF2, 7 differences between them of over 0.2 eV (0.61 on average) were 25% off, and 100% had the right sign. So rev-vdW-DF2 missed our pass mark (0.2 eV and 25%, with differences under 50% off and 85% right in sign). Trends between faces are barely tested. No measured case had a halogen, a precursor or a large ligand, or was on Mo or a compound."], "members": [{"member": "Cu(111)", "rev-vdW-DF2": 0.7, "r²SCAN+rVV10": 0.47, "optB88-vdW": 0.76, "RPBE": 0.78}, {"member": "Ni(111)", "rev-vdW-DF2": 0.11, "r²SCAN+rVV10": -0.17, "optB88-vdW": 0.17, "RPBE": 0.15}], "agreement": {"margin": 0.05, "all methods but RPBE": {"on_each_member's_sign": {"agree": 1, "disagree": 1}, "on_each_pair's_order": {"agree": 1, "disagree": 0}}, "all methods": {"on_each_member's_sign": {"agree": 1, "disagree": 1}, "on_each_pair's_order": {"agree": 1, "disagree": 0}}, "r²SCAN+rVV10 against rev-vdW-DF2": {"on_each_member's_sign": {"agree": 1, "disagree": 1}, "on_each_pair's_order": {"agree": 1, "disagree": 0}, "mean_difference": -0.255, "mean_absolute_difference_as_percent_of_the_mean_size": 63.0, "mean_absolute_difference_in_changes_between_members_as_percent_of_their_mean_size": 8.5}, "optB88-vdW against rev-vdW-DF2": {"on_each_member's_sign": {"agree": 2, "disagree": 0}, "on_each_pair's_order": {"agree": 1, "disagree": 0}, "mean_difference": 0.06, "mean_absolute_difference_as_percent_of_the_mean_size": 14.8, "mean_absolute_difference_in_changes_between_members_as_percent_of_their_mean_size": 0.0}, "RPBE against rev-vdW-DF2": {"on_each_member's_sign": {"agree": 2, "disagree": 0}, "on_each_pair's_order": {"agree": 1, "disagree": 0}, "mean_difference": 0.06, "mean_absolute_difference_as_percent_of_the_mean_size": 14.8, "mean_absolute_difference_in_changes_between_members_as_percent_of_their_mean_size": 6.8}}}, {"quantity": "the barrier, as the rise from the reactants to the highest of them, the top and the products, in eV", "methods_and_checks": ["Plane-wave PAW DFT. rev-vdW-DF2 made the structures and vibrations, from starts that learned potentials proposed, and r²SCAN+rVV10, optB88-vdW and RPBE are single points on those structures. optB88-vdW is close kin to rev-vdW-DF2, so their agreement shows little, and RPBE has no dispersion, so it binds large fragments too weakly. A star marks what is adsorbed. Each fragment is alone in its cell on a clean face, where a film that grows is crowded and rough. Energies are electronic, with no zero-point energy unless they say so. Against 15 barriers of small molecules on Ru, Rh, Ir and NiAl, derived from measurements (three are those of functionals that match molecular beams, one of them RPBE), the mean absolute error was 0.41 eV (46% of the mean size) in rev-vdW-DF2, 0.50 (55%) in r²SCAN+rVV10, 0.35 (39%) in optB88-vdW and 0.16 (18%) in RPBE. On average rev-vdW-DF2 put the 7 from the gas 0.56 eV (77%) too low, the 5 splittings on the surface 0.29 eV (31%) too low and the 3 recombinations 0.28 eV (22%) too high. In rev-vdW-DF2, 29 differences between them of over 0.2 eV (0.87 on average) were 58% off, and 86% had the right sign. So rev-vdW-DF2 missed our pass mark (0.2 eV and 25%, with differences under 50% off and 85% right in sign). RPBE met it. Trends between faces are barely tested. No measured case had a halogen, a precursor or a large ligand, or was on Mo or a silicide."], "members": [{"member": "Cu(111)", "rev-vdW-DF2": 1.28, "r²SCAN+rVV10": 1.21, "optB88-vdW": 1.31, "RPBE": 1.4}, {"member": "Ni(111)", "rev-vdW-DF2": 0.91, "r²SCAN+rVV10": 0.74, "optB88-vdW": 0.92, "RPBE": 1.01}], "agreement": {"margin": 0.05, "all methods but RPBE": {"on_each_member's_sign": {"agree": 2, "disagree": 0}, "on_each_pair's_order": {"agree": 1, "disagree": 0}}, "all methods": {"on_each_member's_sign": {"agree": 2, "disagree": 0}, "on_each_pair's_order": {"agree": 1, "disagree": 0}}, "r²SCAN+rVV10 against rev-vdW-DF2": {"on_each_member's_sign": {"agree": 2, "disagree": 0}, "on_each_pair's_order": {"agree": 1, "disagree": 0}, "mean_difference": -0.12, "mean_absolute_difference_as_percent_of_the_mean_size": 11.0, "mean_absolute_difference_in_changes_between_members_as_percent_of_their_mean_size": 27.0}, "optB88-vdW against rev-vdW-DF2": {"on_each_member's_sign": {"agree": 2, "disagree": 0}, "on_each_pair's_order": {"agree": 1, "disagree": 0}, "mean_difference": 0.02, "mean_absolute_difference_as_percent_of_the_mean_size": 1.8, "mean_absolute_difference_in_changes_between_members_as_percent_of_their_mean_size": 5.4}, "RPBE against rev-vdW-DF2": {"on_each_member's_sign": {"agree": 2, "disagree": 0}, "on_each_pair's_order": {"agree": 1, "disagree": 0}, "mean_difference": 0.11, "mean_absolute_difference_as_percent_of_the_mean_size": 10.0, "mean_absolute_difference_in_changes_between_members_as_percent_of_their_mean_size": 5.4}}}]}